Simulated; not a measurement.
{"series": "Responses to fields and strains: Fluorite oxides with 2 Gd on cation sites and 1 anion vacancy, in a cell of 32 formula units, as a (001) film at 0% strain", "what_changes": "the host", "about": "These values are gathered from the members' own records, and the series may have further members that aren't given here. A pair of members is compared in the methods that have both. The methods disagree on it if two put it in opposite orders, each by more than any stated margin, and it's otherwise too close to tell if one is within that margin. Signs are counted likewise. A percentage is null where the mean size is within the margin. Agreement between methods doesn't show that they're right.", "quantities": [{"quantity": "the polar phase's static permittivity normal to the film", "methods_and_checks": ["DFT, for one domain at 0 K, from structures that the learned potential PET-MAD proposed. Each functional has its own relaxations. Against measurements, the static permittivity of stress-free cells in r²SCAN+rVV10 had errors of −31 to +145% (8 values) in HfO2 and its alloys and −11 to +27% (6 values) in ZrO2 and its alloys."], "members": [{"member": "Hf0.5Zr0.5O2", "r²SCAN+rVV10": 24.9, "r²SCAN": 25.6, "PBEsol": 25.8, "LDA": 24.4}, {"member": "HfO2", "r²SCAN+rVV10": 22.3, "r²SCAN": 23.0, "PBEsol": 23.3, "LDA": 22.0}, {"member": "ZrO2", "r²SCAN+rVV10": 31.4, "r²SCAN": 31.6, "PBEsol": 31.5, "LDA": 34.1}], "agreement": {"margin": 0.3, "all methods": {"on_each_member's_sign": {"agree": 3, "disagree": 0}, "on_each_pair's_order": {"agree": 3, "disagree": 0}}, "r²SCAN against r²SCAN+rVV10": {"on_each_member's_sign": {"agree": 3, "disagree": 0}, "on_each_pair's_order": {"agree": 3, "disagree": 0}, "mean_difference": 0.533, "mean_absolute_difference_as_percent_of_the_mean_size": 2.0, "mean_absolute_difference_in_changes_between_members_as_percent_of_their_mean_size": 5.5}, "PBEsol against r²SCAN+rVV10": {"on_each_member's_sign": {"agree": 3, "disagree": 0}, "on_each_pair's_order": {"agree": 3, "disagree": 0}, "mean_difference": 0.667, "mean_absolute_difference_as_percent_of_the_mean_size": 2.5, "mean_absolute_difference_in_changes_between_members_as_percent_of_their_mean_size": 9.9}, "LDA against r²SCAN+rVV10": {"on_each_member's_sign": {"agree": 3, "disagree": 0}, "on_each_pair's_order": {"agree": 3, "disagree": 0}, "mean_difference": 0.633, "mean_absolute_difference_as_percent_of_the_mean_size": 4.5, "mean_absolute_difference_in_changes_between_members_as_percent_of_their_mean_size": 35.2}}}, {"quantity": "the polar phase's e33, in C/m²", "methods_and_checks": ["DFT, for one domain at 0 K, from structures that the learned potential PET-MAD proposed. Each functional has its own relaxations. Signs are for an axis along the polarisation, as counted from the fluorite structure. This quantity wasn't checked against measurements in HfO2 or ZrO2."], "members": [{"member": "Hf0.5Zr0.5O2", "r²SCAN+rVV10": -1.51, "r²SCAN": -1.33, "PBEsol": -1.39, "LDA": -1.6}, {"member": "HfO2", "r²SCAN+rVV10": -1.42, "r²SCAN": -1.28, "PBEsol": -1.32, "LDA": -1.47}, {"member": "ZrO2", "r²SCAN+rVV10": -1.24, "r²SCAN": -1.03, "PBEsol": -1.16, "LDA": -1.32}], "agreement": {"margin": 0.015, "all methods": {"on_each_member's_sign": {"agree": 3, "disagree": 0}, "on_each_pair's_order": {"agree": 3, "disagree": 0}}, "r²SCAN against r²SCAN+rVV10": {"on_each_member's_sign": {"agree": 3, "disagree": 0}, "on_each_pair's_order": {"agree": 3, "disagree": 0}, "mean_difference": 0.177, "mean_absolute_difference_as_percent_of_the_mean_size": 12.7, "mean_absolute_difference_in_changes_between_members_as_percent_of_their_mean_size": 25.9}, "PBEsol against r²SCAN+rVV10": {"on_each_member's_sign": {"agree": 3, "disagree": 0}, "on_each_pair's_order": {"agree": 3, "disagree": 0}, "mean_difference": 0.1, "mean_absolute_difference_as_percent_of_the_mean_size": 7.2, "mean_absolute_difference_in_changes_between_members_as_percent_of_their_mean_size": 14.8}, "LDA against r²SCAN+rVV10": {"on_each_member's_sign": {"agree": 3, "disagree": 0}, "on_each_pair's_order": {"agree": 3, "disagree": 0}, "mean_difference": -0.0733, "mean_absolute_difference_as_percent_of_the_mean_size": 5.3, "mean_absolute_difference_in_changes_between_members_as_percent_of_their_mean_size": 14.8}}}, {"quantity": "the polar phase's d33 with its plane clamped, in pm/V", "methods_and_checks": ["DFT, for one domain at 0 K, from structures that the learned potential PET-MAD proposed. Each functional has its own relaxations. Signs are for an axis along the polarisation, as counted from the fluorite structure. This quantity wasn't checked against measurements in HfO2 or ZrO2."], "members": [{"member": "Hf0.5Zr0.5O2", "r²SCAN+rVV10": -4.12, "r²SCAN": -3.58, "PBEsol": -3.91, "LDA": -4.35}, {"member": "HfO2", "r²SCAN+rVV10": -3.7, "r²SCAN": -3.32, "PBEsol": -3.58, "LDA": -3.85}, {"member": "ZrO2", "r²SCAN+rVV10": -3.32, "r²SCAN": -2.76, "PBEsol": -3.2, "LDA": -3.51}], "agreement": {"margin": 0.05, "all methods": {"on_each_member's_sign": {"agree": 3, "disagree": 0}, "on_each_pair's_order": {"agree": 3, "disagree": 0}}, "r²SCAN against r²SCAN+rVV10": {"on_each_member's_sign": {"agree": 3, "disagree": 0}, "on_each_pair's_order": {"agree": 3, "disagree": 0}, "mean_difference": 0.493, "mean_absolute_difference_as_percent_of_the_mean_size": 13.3, "mean_absolute_difference_in_changes_between_members_as_percent_of_their_mean_size": 22.5}, "PBEsol against r²SCAN+rVV10": {"on_each_member's_sign": {"agree": 3, "disagree": 0}, "on_each_pair's_order": {"agree": 3, "disagree": 0}, "mean_difference": 0.15, "mean_absolute_difference_as_percent_of_the_mean_size": 4.0, "mean_absolute_difference_in_changes_between_members_as_percent_of_their_mean_size": 11.3}, "LDA against r²SCAN+rVV10": {"on_each_member's_sign": {"agree": 3, "disagree": 0}, "on_each_pair's_order": {"agree": 3, "disagree": 0}, "mean_difference": -0.19, "mean_absolute_difference_as_percent_of_the_mean_size": 5.1, "mean_absolute_difference_in_changes_between_members_as_percent_of_their_mean_size": 10.0}}}, {"quantity": "the tetragonal phase's static permittivity normal to the film, with its fourfold axis in the film's plane", "methods_and_checks": ["DFT, for one domain at 0 K, from structures that the learned potential PET-MAD proposed. Each functional has its own relaxations. Against measurements, the static permittivity of stress-free cells in r²SCAN+rVV10 had errors of −31 to +145% (8 values) in HfO2 and its alloys and −11 to +27% (6 values) in ZrO2 and its alloys."], "members": [{"member": "Hf0.5Zr0.5O2", "note": "In r²SCAN+rVV10, r²SCAN and PBEsol the tetragonal cell has distorted with the cell's own period, and only 57 to 76% of the Hf and Zr that could have eight bonds keep them. That can halve its permittivity.", "r²SCAN+rVV10": 44.6, "r²SCAN": 40.6, "PBEsol": 41.8, "LDA": 47.3}, {"member": "HfO2", "note": "In every method the tetragonal cell has distorted with the cell's own period, and only 15 to 30% of the Hf and Zr that could have eight bonds keep them. That can halve its permittivity.", "r²SCAN+rVV10": 30.3, "r²SCAN": 30.6, "PBEsol": 32.9, "LDA": 32.3}, {"member": "ZrO2", "r²SCAN+rVV10": 61.3, "r²SCAN": 74.1, "PBEsol": 66.1, "LDA": 50.6}], "agreement": {"margin": 0.5, "all methods": {"on_each_member's_sign": {"agree": 3, "disagree": 0}, "on_each_pair's_order": {"agree": 3, "disagree": 0}}, "r²SCAN against r²SCAN+rVV10": {"on_each_member's_sign": {"agree": 3, "disagree": 0}, "on_each_pair's_order": {"agree": 3, "disagree": 0}, "mean_difference": 3.03, "mean_absolute_difference_as_percent_of_the_mean_size": 12.6, "mean_absolute_difference_in_changes_between_members_as_percent_of_their_mean_size": 54.2}, "PBEsol against r²SCAN+rVV10": {"on_each_member's_sign": {"agree": 3, "disagree": 0}, "on_each_pair's_order": {"agree": 3, "disagree": 0}, "mean_difference": 1.53, "mean_absolute_difference_as_percent_of_the_mean_size": 7.5, "mean_absolute_difference_in_changes_between_members_as_percent_of_their_mean_size": 24.5}, "LDA against r²SCAN+rVV10": {"on_each_member's_sign": {"agree": 3, "disagree": 0}, "on_each_pair's_order": {"agree": 3, "disagree": 0}, "mean_difference": -2.0, "mean_absolute_difference_as_percent_of_the_mean_size": 11.3, "mean_absolute_difference_in_changes_between_members_as_percent_of_their_mean_size": 43.2}}}, {"quantity": "the monoclinic phase's static permittivity normal to the film, with its long axis (when stress-free) along the film's normal and its twofold axis in the film's plane", "methods_and_checks": ["DFT, for one domain at 0 K, from structures that the learned potential PET-MAD proposed. Each functional has its own relaxations. Against measurements, the static permittivity of stress-free cells in r²SCAN+rVV10 had errors of −31 to +145% (8 values) in HfO2 and its alloys and −11 to +27% (6 values) in ZrO2 and its alloys."], "members": [{"member": "Hf0.5Zr0.5O2", "r²SCAN+rVV10": 15.6, "r²SCAN": 16.0, "PBEsol": 16.3, "LDA": 15.4}, {"member": "HfO2", "r²SCAN+rVV10": 14.7, "r²SCAN": 15.1, "PBEsol": 15.4, "LDA": 14.6}, {"member": "ZrO2", "r²SCAN+rVV10": 16.5, "r²SCAN": 16.9, "PBEsol": 17.1, "LDA": 16.1}], "agreement": {"margin": 0.2, "all methods": {"on_each_member's_sign": {"agree": 3, "disagree": 0}, "on_each_pair's_order": {"agree": 3, "disagree": 0}}, "r²SCAN against r²SCAN+rVV10": {"on_each_member's_sign": {"agree": 3, "disagree": 0}, "on_each_pair's_order": {"agree": 3, "disagree": 0}, "mean_difference": 0.4, "mean_absolute_difference_as_percent_of_the_mean_size": 2.6, "mean_absolute_difference_in_changes_between_members_as_percent_of_their_mean_size": 0.0}, "PBEsol against r²SCAN+rVV10": {"on_each_member's_sign": {"agree": 3, "disagree": 0}, "on_each_pair's_order": {"agree": 3, "disagree": 0}, "mean_difference": 0.667, "mean_absolute_difference_as_percent_of_the_mean_size": 4.3, "mean_absolute_difference_in_changes_between_members_as_percent_of_their_mean_size": 5.6}, "LDA against r²SCAN+rVV10": {"on_each_member's_sign": {"agree": 3, "disagree": 0}, "on_each_pair's_order": {"agree": 3, "disagree": 0}, "mean_difference": -0.233, "mean_absolute_difference_as_percent_of_the_mean_size": 1.5, "mean_absolute_difference_in_changes_between_members_as_percent_of_their_mean_size": 16.7}}}]}